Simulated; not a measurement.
{"defect": "interstitial O", "stack": "monoclinic HfO₂(010) between Mo(110) electrodes", "series": ["Interstitial O, in a stack of monoclinic HfO₂(010) between Mo(110) electrodes, by its depth", "Interstitials in the middle of the oxide, in a stack of monoclinic HfO₂(010) between Mo(110) electrodes, by the element", "Interstitial O in the middle of the oxide, for monoclinic HfO₂ between electrodes, by the electrode"], "model": "The clean cell has 243 atoms and an area of 107 Å², with sides of 10.6 and 10.2 Å. It repeats the electrode and the oxide with no vacuum, so it's a shorted capacitor with two interfaces, whose outer planes of metal are 21.0 Å apart. The electrode is 5 atomic planes of bcc Mo(110). It's strained by +2.5% and −1.0% in the plane, to fit the oxide, which has r²SCAN's lattice. The oxide has its exact formula, with no further oxygen for the electrode. From interface 1 to 2, its planes of 8 cations have 8, 16, 16, 16, 16, 16, 16 and 8 O atoms before, between and after them. The learned potential PET-MAD annealed its faces from 2200 K, with springs that kept the electrode whole and the layers from mixing. r²SCAN took the lowest of 3 such stacks, tried 14 local disturbances on it (none of the last round lowered it by over 0.06 eV), and relaxed its atoms and period. It is one model, and a real interface has many structures.", "method": "Plane-wave PAW DFT in our DFT code, with waves that fade out about a cutoff of 510 eV and end at 561, a shifted 2×2×1 k-mesh and 0.2 eV of Gaussian smearing, extrapolated to none. The meta-GGA r²SCAN and the screened hybrid HSE06 each relaxed all the atoms, and the meta-GGA LAK is a single point on r²SCAN's structures. Each functional's last run had a search for lower electronic states, and a free spin unless a note says otherwise. A hybrid gives the oxide the widest gap of these, and is the least suited to the metal. The learned potential PET-MAD relaxed 29 starts at this site. r²SCAN relaxed 3 of the resulting forms, and then the lowest with its ions moved as for a higher and a lower charge. HSE06 began from r²SCAN's lowest, from any near rival of another charge, and with those moves if a level lay near the Fermi level. Before r²SCAN's lowest form was chosen, another learned potential relaxed 64 distortions of the best so far, and r²SCAN relaxed 3 of the new forms that it gave. The lattice is the clean stack's. Every formation energy includes r²SCAN's step to a 4×4×1 mesh, which is +0.02 eV. The oxide's band edges are its bulk's in the same functional, lined up by the potential at its inner atoms. The cell is neutral, so any charge on the defect comes from the electrodes, whose Fermi level sets it. Every value is for this cell's 9.4 × 10¹³ defects per cm², with no correction to a lone defect. Inside the oxide that density favours smaller charges, lowers a positive defect's levels and raises a negative one's. No value has vibrations or temperature.", "known_errors": "Against 10 measured barriers for electrons, in stacks with stoichiometric interfaces, HSE06 was 1.34 eV off on average (42% of their size), mostly too low. That failed our check, as it did no better between like cases than predicting no change. Against 8 measured barriers for electrons, in stacks with oxidised interfaces, HSE06 was 0.80 eV off on average (25% of their size), mostly too low. That failed our check, as it did no better between like cases than predicting no change. A defect's shift of the barrier had the measured sign in 9 of 9 cases in HSE06, as a median over sites, though 7 of those medians were under 0.1 eV. No formation energy or size of a shift was checked. Where this model's barriers differ from a real gate's, a defect inside the oxide can take another charge there, and its energy differs by about its charge times that. In r²SCAN, doubling the cell's area (at one k-point) lowered the formation energies of charged defects inside the oxide by 0.07 to 0.21 eV in HfO₂ (four cases, averaging 3.5% of their mean size) and by 0.4 to 0.5 eV in SiO₂ (three, 23%). It moved two in amorphous Al₂O₃ by −0.1 and +0.7 eV, the second of which had rebuilt the small cell's glass, and two at an interface by up to 0.06 eV. A harder search, from other random starts, agreed within 0.02 eV in 22 of 23 sampled cases, and lowered one O vacancy in a glass by 1.4 eV (23%). Both used only PET-MAD. Further starts from another learned potential lowered 5 of 50 cases by over 0.1 eV, by a median of 0.4 eV (19%) and up to 4.8, and the method says whether this case had those. No search annealed, so a lower form can still be missed, above all in a glass.", "notes": ["By a continuum model that is good to about a factor of two, with a charge of −2 its periodic copies raise the formation energy by roughly 0.3 eV, against a lone defect's between the same electrodes.", "Only places within 3 to 4 Å of one void were tried."], "conventions": "A formation energy exchanges atoms with O₂ molecules. Edges and peaks count from the Fermi level, and the near atoms' places from the defect, with z rising through the oxide from interface 1 to 2. The barrier runs from the Fermi level to the oxide's conduction edge, and HSE06's is for its own relaxed stack. The bands' shift fades towards a far electrode because the two are shorted. A peak is one in the density of Kohn–Sham states on the oxide's atoms near the defect, between −5 and +2.8 eV, and isn't a charge transition level. An orbital of both spins that lay wholly on those atoms would count as two states. The defect's charge state counts from the clean site, and is inferred from the count of electrons, the spin and the electrode's gain of Bader electrons, where those agree. Other charge states are given if they were found within 0.7 eV in r²SCAN, or 0.35 in HSE06. The electrode's gain is a tenth to four fifths of the charge, since the oxide's polarisation offsets part of it, and its outer layer can take part.", "formation_energy_eV": {"HSE06": -1.86, "LAK": -2.02, "r²SCAN": -2.19}, "inferred_charge_state": {"HSE06": "−2", "LAK": "−2", "r²SCAN": "−2"}, "electron_barrier_of_the_clean_interface_eV": {"HSE06": 1.46, "LAK": 1.26, "r²SCAN": 1.12}, "agreement_of_the_functionals": {"formation_energy": "the same sign in all, with a spread of 0.33 eV, or 16% of its mean size"}, "relaxed_structure": {"HSE06": {"bonds_angstrom": {"O244": {"Hf162": 2.03, "Hf138": 2.09, "Hf159": 2.11}}, "new_bonds_between_host_atoms_angstrom": {"Hf110–O130": 2.3, "Hf114–O154": 2.08, "Hf135–O154": 2.2}, "broken_bonds_angstrom": {"O154–Hf159": 3.64, "O154–Hf162": 3.33}, "largest_move_of_a_host_atom_angstrom": {"within 5 Å": 2.34, "beyond": 0.61}, "near_atoms_angstrom": {"O244": [0.0, 0.0, 0.0], "Hf162": [-0.09, 1.82, 0.89], "Hf138": [0.66, -0.69, -1.86], "Hf159": [-1.82, -0.96, 0.48], "O144": [-0.65, -2.3, -0.73], "O154": [-0.47, 0.96, -2.3], "O167": [-1.86, 0.81, 1.53], "O142": [2.44, 0.15, -1.08], "O178": [0.76, 0.83, 2.51], "O174": [-0.48, -1.83, 2.05], "O143": [-2.72, 0.05, -1.01], "O150": [1.23, 2.69, -0.55], "O148": [2.03, -2.31, -0.58], "O146": [-1.42, 2.76, -0.61], "Hf160": [0.73, -3.17, 0.83], "O170": [2.15, -1.8, 1.95], "Hf158": [3.38, -0.93, 0.42]}}, "r²SCAN": {"bonds_angstrom": {"O244": {"Hf162": 2.03, "Hf138": 2.09, "Hf159": 2.12}}, "new_bonds_between_host_atoms_angstrom": {"Hf110–O130": 2.31, "Hf114–O154": 2.08, "Hf135–O154": 2.21}, "broken_bonds_angstrom": {"O154–Hf159": 3.63, "O154–Hf162": 3.32}, "largest_move_of_a_host_atom_angstrom": {"within 5 Å": 2.35, "beyond": 0.61}}}, "other_minima_without_the_electronic_search": {"HSE06": [{"eV_higher": 0.39, "bonded_to": "four Hf"}], "r²SCAN": [{"eV_higher": 0.35, "bonded_to": "four Hf"}, {"eV_higher": 0.42, "bonded_to": "four Hf"}, {"eV_higher": 3.83, "bonded_to": "three Hf and one O"}]}, "electrons": {"HSE06": {"oxide_edges_nearest_the_defect_in_the_clean_stack_eV": {"valence": -4.21, "conduction": 1.47}, "those_edges_as_the_layer_of_defects_shifts_them_eV": {"valence": -3.76, "conduction": 1.92}, "peaks_that_it_adds_in_that_gap": [{"eV": -3.55, "state": "filled", "states_on_the_near_atoms": 1.3, "mostly_on": ["O154", "O244"]}], "bader_electrons_gained_by_the_electrode": -0.55, "bader_charges": {"O244": -1.34, "Hf162": 2.77, "Hf138": 2.77, "Hf159": 2.76}, "their_changes_from_the_clean_stack": {"Hf162": 0.0, "Hf138": 0.0, "Hf159": -0.01}, "spin_on_the_near_atoms_muB": 0.0, "shift_of_the_oxide's_bands_eV_by_distance_from_that_interface": {"4 Å": 0.3, "7 Å": 0.5, "11 Å": 0.43, "14 Å": 0.26, "17 Å": 0.12}}, "LAK": {"oxide_edges_nearest_the_defect_in_the_clean_stack_eV": {"valence": -3.53, "conduction": 1.27}, "those_edges_as_the_layer_of_defects_shifts_them_eV": {"valence": -3.08, "conduction": 1.72}, "peaks_that_it_adds_in_that_gap": [{"eV": -2.84, "state": "filled", "states_on_the_near_atoms": 1.3, "mostly_on": ["O154", "O244"]}], "bader_electrons_gained_by_the_electrode": -0.55, "bader_charges": {"O244": -1.35, "Hf162": 2.78, "Hf138": 2.77, "Hf159": 2.77}, "their_changes_from_the_clean_stack": {"Hf162": 0.0, "Hf138": -0.01, "Hf159": -0.01}, "spin_on_the_near_atoms_muB": 0.0, "shift_of_the_oxide's_bands_eV_by_distance_from_that_interface": {"4 Å": 0.31, "7 Å": 0.51, "11 Å": 0.44, "14 Å": 0.27, "17 Å": 0.13}}, "r²SCAN": {"oxide_edges_nearest_the_defect_in_the_clean_stack_eV": {"valence": -3.46, "conduction": 1.13}, "those_edges_as_the_layer_of_defects_shifts_them_eV": {"valence": -3.02, "conduction": 1.56}, "peaks_that_it_adds_in_that_gap": [{"eV": -2.79, "state": "filled", "states_on_the_near_atoms": 1.2, "mostly_on": ["O154", "O244"]}], "bader_electrons_gained_by_the_electrode": -0.51, "bader_charges": {"O244": -1.32, "Hf162": 2.73, "Hf138": 2.72, "Hf159": 2.72}, "their_changes_from_the_clean_stack": {"Hf162": 0.0, "Hf138": -0.01, "Hf159": -0.01}, "spin_on_the_near_atoms_muB": 0.0, "shift_of_the_oxide's_bands_eV_by_distance_from_that_interface": {"4 Å": 0.29, "7 Å": 0.49, "11 Å": 0.42, "14 Å": 0.25, "17 Å": 0.12}}}, "in_a_second_code": {"about": "r²SCAN single points in VASP at 600 eV, on the same structures and 2×2×1 mesh, with and without spin, and with its own molecules' energies and our DFT code's step to the denser mesh.", "formation_energy_eV": -2.19}, "run_times": ["search of the defect's forms with the learned potential PET-MAD (244 atoms): 251 s on 16 vCPUs (Intel Xeon).", "relaxation with r²SCAN in our DFT code, 2 runs (243 atoms): 127 to 1,014 s each on 16 vCPUs (AMD EPYC).", "single point with r²SCAN in our DFT code, 5 runs (243 to 244 atoms): 264 to 1,858 s each on 32 vCPUs (AMD EPYC, Intel Xeon).", "relaxation with r²SCAN in our DFT code, 8 runs (244 atoms): 297 to 1,158 s each on 32 vCPUs (AMD EPYC, Intel Xeon).", "relaxations with a learned potential, and not DFT (244 atoms): 12 s on one shared H100.", "single point with HSE06 in our DFT code, 3 runs (243 to 244 atoms): 216 to 247 s each on one H200.", "relaxation with HSE06 in our DFT code (243 atoms): 44 s on one H100.", "relaxation with HSE06 in our DFT code, 3 runs (243 to 244 atoms): 52 to 73 s each on one H200.", "single point with LAK in our DFT code, 3 runs (243 to 244 atoms): 887 to 2,048 s each on 32 vCPUs (AMD EPYC, Intel Xeon)."]}